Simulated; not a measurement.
{"formula": "SrAs2O6", "space_group": "P-31m", "property": "surface energy and band edges", "of": {"face": "(1 1 -2 0)", "termination": "2 O, with O at 0.36 Å beneath it as cut"}, "method": {"name": "r²SCAN on a slab, with HSE06 for the band edges that are marked so", "program": "dft", "known_error": "In our tests on ten faces, ionisation energies were on average 0.4 eV off in HSE06 and 0.8 in r²SCAN, and up to 1.1 and 1.7 too low (MgO), and seven faces' affinities 0.3 and 0.4 eV off on average, and up to 0.9 and 1.2; the surface energy is untested."}, "notes": ["The band edges are the crystal's own, and leave out the face's states in the gap.", "The cut breaks 8.7 As–O (1.84 Å) and 4.3 Sr–O (2.52 Å) bonds per nm², for the two new faces together.", "The slab is bare and stoichiometric. A learned potential (PET-OMat) chose its cut and starting positions, from which r²SCAN relaxed it, with its middle held. A reconstruction may have been missed.", "The remaining notes are on the crystal's structure and ground state.", "The gap in r²SCAN is typically 20 to 30% too narrow, by our tests."], "values": {"surface_energy_J_per_m2": 0.92, "ionisation_energy_eV": 8.02, "electron_affinity_eV": 3.62, "ionisation_energy_hse06_eV": 8.88, "electron_affinity_hse06_eV": 3.28, "gap_at_face_eV": 3.74, "filled_surface_states_above_valence_top_eV": 0.48, "empty_surface_states_below_conduction_bottom_eV": 0.19, "tensile_surface_stress_averaged_over_directions_N_per_m": 1.4, "outer_atoms_move_out_from_slab_middle_A": {"O": 0.08}}, "structure": {"cell": {"a": 4.871, "c": 5.461}, "sites": [["Sr", "1a", 0, 0, 0], ["As", "2d", "1/3", "2/3", 0.5], ["O", "6k", 0.3829, 0, 0.31]], "relaxed_in": "r²SCAN", "starting_structure": "a calculated one from the Materials Project", "slab": {"atoms": 72, "thickness_A": 19.5, "surface_cell": {"a": 5.46, "b": 8.44, "gamma": 90.0}}}, "ground_state": {"method": "r²SCAN", "program": "dft", "energy_above_hull_meV_per_atom": 0, "magnetic_order": "none"}, "run_times": {"this_property": ["The learned potential PET-OMat, first guess at the structure, which DFT may not use (9 atoms): 8 s on 4 vCPUs (AMD EPYC).", "The learned potential PET-OMat, screening and relaxations of candidate slabs, 3 runs (at most 128 atoms): from 80 s (1 face) to 9.4 min (13 faces) on 16 vCPUs, summing to 13 min.", "r²SCAN relaxation in a fixed cell, 8 runs (cell with vacuum): from 11 s (27 atoms, 12 k-points, 5 steps) to 75 s (90 atoms, 8 k-points, 6 steps) on 16 vCPUs, summing to 4.5 min.", "r²SCAN single point, 9 runs: from 6 s (9 atoms, 120 k-points) to 30 s (45 atoms, 6 k-points, cell with vacuum) on 4 vCPUs, summing to 2.5 min.", "r²SCAN single point, 7 runs (cell with vacuum): from 15 s (54 atoms, 6 k-points) to 51 s (90 atoms, 10 k-points) on 16 vCPUs, summing to 3.4 min.", "r²SCAN single point with band energies, 4 runs (cell with vacuum): from 44 s (45 atoms, 20 k-points, bands at 38 k-points) to 1.8 min (72 atoms, 12 k-points, bands at 22 k-points) on 16 vCPUs, summing to 5.0 min.", "r²SCAN single point with band energies, 2 runs (9 atoms, bands at 1 k-point): 5 s (4×4×4 k-mesh) and 8 s (81 k-points) on 4 vCPUs (AMD EPYC).", "HSE06 single point with band energies (9 atoms, 4×4×4 k-mesh, bands at 5 k-points): 9 s on 16 vCPUs (AMD EPYC).", "HSE06 single point, 4 runs (cell with vacuum): from 2.0 min (27 atoms, 9 k-points) to 11 min (54 atoms, 6 k-points) on 16 vCPUs (AMD EPYC), summing to 25 min.", "Together these used 14 vCPU-hours.", "These runs were for 4 cuts of its faces together."]}}